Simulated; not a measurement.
{"formula": "YBi4S7", "space_group": "Cm", "property": "electric field gradients and quadrupole couplings", "method": {"name": "r²SCAN+rVV10", "program": "dft", "known_error": "In our tests on 74 crystals, 83 quadrupole couplings of various elements lay typically 10% from the measured ones, and within 25% four times in five, though small ones can be far off."}, "notes": ["The gradients are for atoms at rest. Vzz is the tensor's principal value of largest size. A coupling is the size of eQVzz/h, for the isotope's tabulated quadrupole moment Q (Stone, IAEA, INDC(NDS)-0833, 2021, and for Bi arXiv:2503.19488). A site's number counts its element's sites in the structure's order. The gradients are calculated with harder PAW data than usual, which can change the gradients at elements other than Bi by about a tenth.", "Spin–orbit coupling is left out, which can move the gradients at and beside Bi. In our tests it moved some heavy elements' by next to nothing, and Bi's in Bi₂Se₃ by over half."], "caution": "Some of these results are doubtful; see the notes after them.", "structure": {"cell": {"a": 13.609, "b": 3.987, "c": 11.879, "beta": 107.48}, "sites": [["Y", "2a", 0, 0, 0], ["Bi", "2a", 0.1108, 0, 0.4334], ["Bi", "2a", 0.2416, 0, 0.8702], ["Bi", "2a", 0.4253, 0, 0.6021], ["Bi", "2a", 0.7957, 0, 0.2567], ["S", "2a", 0.0691, 0, 0.647], ["S", "2a", 0.1513, 0, 0.217], ["S", "2a", 0.3948, 0, 0.0752], ["S", "2a", 0.4487, 0, 0.3851], ["S", "2a", 0.613, 0, 0.9399], ["S", "2a", 0.7723, 0, 0.4734], ["S", "2a", 0.844, 0, 0.7917]], "relaxed_in": "r²SCAN+rVV10", "starting_structure": "a calculated one from the Alexandria database"}, "values": {"sites": {"Y": {"Vzz_1e21_V_per_m2": 2.38, "asymmetry": 0.23}, "Bi1": {"Vzz_1e21_V_per_m2": 33.4, "asymmetry": 0.65, "Vzz_axis": "at 24° to its shortest bond (to S)", "isotope": "209Bi", "quadrupole_coupling_size_MHz": 341, "highest_NQR_line_MHz": 54.8}, "Bi2": {"Vzz_1e21_V_per_m2": -8.69, "asymmetry": 0.59, "Vzz_axis": "towards a neighbouring S", "isotope": "209Bi", "quadrupole_coupling_size_MHz": 88.7, "highest_NQR_line_MHz": 14.4}, "Bi3": {"Vzz_1e21_V_per_m2": -8.56, "asymmetry": 0.27, "Vzz_axis": "along c (towards a neighbouring S)", "isotope": "209Bi", "quadrupole_coupling_size_MHz": 87.3, "highest_NQR_line_MHz": 14.5}, "Bi4": {"Vzz_1e21_V_per_m2": -12.0, "asymmetry": 0.14, "Vzz_axis": "at 21° to its shortest bond (to S)", "isotope": "209Bi", "quadrupole_coupling_size_MHz": 122, "highest_NQR_line_MHz": 20.4}, "S1": {"Vzz_1e21_V_per_m2": -3.92, "asymmetry": 0.08, "isotope": "33S", "quadrupole_coupling_size_MHz": 6.57, "highest_NQR_line_MHz": 3.29}, "S2": {"Vzz_1e21_V_per_m2": -5.24, "asymmetry": 0.03, "isotope": "33S", "quadrupole_coupling_size_MHz": 8.79, "highest_NQR_line_MHz": 4.4}, "S3": {"Vzz_1e21_V_per_m2": 7.12, "asymmetry": 0.18, "isotope": "33S", "quadrupole_coupling_size_MHz": 11.9, "highest_NQR_line_MHz": 6.0}, "S4": {"Vzz_1e21_V_per_m2": 1.47, "asymmetry": 0.96, "isotope": "33S", "quadrupole_coupling_size_MHz": 2.47, "highest_NQR_line_MHz": 1.41}, "S5": {"Vzz_1e21_V_per_m2": -4.8, "asymmetry": 0.35, "isotope": "33S", "quadrupole_coupling_size_MHz": 8.06, "highest_NQR_line_MHz": 4.11}, "S6": {"Vzz_1e21_V_per_m2": 1.83, "asymmetry": 0.65, "isotope": "33S", "quadrupole_coupling_size_MHz": 3.07, "highest_NQR_line_MHz": 1.64}, "S7": {"Vzz_1e21_V_per_m2": -8.6, "asymmetry": 0.09, "isotope": "33S", "quadrupole_coupling_size_MHz": 14.4, "highest_NQR_line_MHz": 7.23}}}, "ground_state": {"method": "r²SCAN+rVV10", "program": "dft", "energy_above_hull_meV_per_atom": 75, "magnetic_order": "none"}, "notes_on_the_results": {"notes": ["At Bi3, a coarser mesh of k-points changes the gradient by 12%.", "At Bi4, a coarser mesh of k-points changes the gradient by 10%.", "By Löwdin's projections, Bi1's p orbital along the axis of Vzz holds 0.69 electrons, and the two across it 0.84 each on average; Bi2's p orbital along the axis of Vzz holds 0.72 electrons, and the two across it 0.70 each on average; Bi4's p orbital along the axis of Vzz holds 0.76 electrons, and the two across it 0.73 each on average. These counts move charge from anions to cations, so they compare only between sites with like neighbours, and to about 0.03 electron. In our tests an imbalance of under 0.2 electron followed the gradient poorly.", "At Y, S1, S2, S3, S4, S5, S6 and S7, a coarser mesh of k-points may change the gradient by up to a quarter, or by 0.04 × 10²¹ V/m² where it is small.", "Where the asymmetry is near 1, Vzz's sign and axis say little.", "The remaining notes are on the crystal's structure and ground state.", "The ground state's Fermi level lies about 0.6 eV above a gap of about 1.2 eV, with 1 electron between them for every 12 atoms."]}, "run_times": {"this_property": ["r²SCAN+rVV10 single point with electric field gradients, 2 runs (12 atoms, 800 eV cutoff): 92 s (400 k-points) and 2.5 min (750 k-points) on 16 vCPUs (AMD EPYC).", "r²SCAN+rVV10 single point (12 atoms, 400 k-points): 35 s on 16 vCPUs (AMD EPYC).", "Together these used 73 vCPU-minutes."]}}